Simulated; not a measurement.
{"material": "amorphous Ta₀.₈Al₀.₂O₂.₃ on GaN", "family": "amorphous insulators on GaN and silicon carbide", "design": {"channel": "GaN", "host": "Ta", "guest": "Al", "share": 0.2, "nitrogen": 0}, "what": "one periodic stack of amorphous Ta₀.₈Al₀.₂O₂.₃ and GaN(0001), with two interfaces", "formula": "Al6Ga120Ta24H18N120O78", "method": "Quenched from the melt with the learned potential PET-MAD, and partly relaxed in r²SCAN with the channel's inner planes held. The barriers use this stack's line-up, HSE06 edges for the channel, and dielectric-dependent PBE0 edges for the vibrating glass. The channel is two mirrored halves, whose backs are capped with hydrogen and face each other across a gap.", "check_against_measurements": {"summary": "Barriers for holes were compared with 18 photoemission values from three groups, mostly of simple oxides on GaN. A change of insulator within one group's values was 0.63 eV off, against 1.03 eV for predicting no change, but among the metal oxides alone it was hardly better than predicting no change. Barriers for electrons failed the same check (1.6 eV off, no better than no change), and oxynitrides, the interface's own dipole and the other properties are unchecked.", "properties": {"barrier for holes": {"bar": "missed, with an error in a change of 0.63 eV, where 0.5 was allowed and predicting no change gives 1.03", "least_change_taken_as_resolved": "0.65 eV"}}, "failed": {"barrier for electrons": "an error in a change of 1.63 eV, against a bar of 0.50 and 1.60 for predicting no change"}}, "known_limit": "Against 12 measured cases on GaN and SiC, ten of this method's conduction edges were within about 0.8 eV, as often high as low. MgO's was about 3 eV too low, and that of an oxide of Al and Ti 1.5 eV too high. So a change in the barrier for electrons between insulators was no better than predicting none.", "caveats": ["By our own rule, a cell is partly crystallised if its cations' strongest Bragg peak is over half a perfect crystal's. Glassy ones have 0.15 to 0.4 of it, and some lie between.", "The hybrid's gaps of these glasses can miss those of real films by about 2 eV either way. Silica's is 9.9 eV against a measured 8.9 (Afanas'ev and Stesmans, 2000), and MgO's barriers on GaN are 2.3 eV for holes and 0.1 for electrons, against a measured 1.2 and 2.8 (Supardan and colleagues, 2019)."], "against_photoemission": "This very pair wasn't compared. In the check's Ta₂O₅ on GaN, the insulator's conduction edge over the channel's valence edge is 0.78 eV above one group's measured value, and the barrier for holes is 0.44 eV above one group's measured value. This design may miss by another amount.", "quench_ps": 13.8, "partly_crystallised": false, "strongest_bragg_peak_of_the_cations": 0.264, "barriers_ev": {"electrons": 1.451, "holes": 1.061}, "r2scan_gap_at_one_k_point_ev": 2.165, "largest_force_left_ev_angstrom": 0.186, "structure_from_learned_potential": {"lattice_angstrom": [[9.567, 5.524, 0.0], [-9.567, 5.524, 0.0], [0.0, 0.0, 46.289]], "sites_fractional": [["Ga", 0.9965, 0.4989, 0.6078], ["Ga", 0.1663, 0.834, 0.6062], ["Ga", 0.9976, 0.0113, 0.6046], ["Ga", 0.1731, 0.3392, 0.6069], ["Ga", 0.3336, 0.6673, 0.6073], ["Ga", 0.328, 0.1655, 0.6044], ["Ga", 0.5047, 0.5051, 0.6056], ["Ga", 0.6675, 0.8323, 0.6038], ["Ga", 0.4983, 0.0025, 0.6082], ["Ga", 0.6678, 0.3355, 0.6061], ["Ga", 0.8359, 0.6678, 0.6046], ["Ga", 0.8482, 0.1649, 0.6045], ["N", 0.1648, 0.6651, 0.5935], ["N", 0.3339, 0.0019, 0.5917], ["N", 0.1699, 0.1736, 0.5906], ["N", 0.337, 0.5038, 0.592], ["N", 0.4994, 0.8362, 0.5937], ["N", 0.4975, 0.3327, 0.593], ["N", 0.6695, 0.6663, 0.5906], ["N", 0.8284, 0.9973, 0.5893], ["N", 0.6736, 0.1668, 0.595], ["N", 0.8347, 0.5011, 0.5913], ["N", 0.001, 0.841, 0.5933], ["N", 0.0059, 0.3378, 0.5931], ["Ga", 0.1663, 0.6659, 0.5508], ["Ga", 0.3335, 0.0002, 0.55], ["Ga", 0.1675, 0.1681, 0.5493], ["Ga", 0.3338, 0.5004, 0.5502], ["Ga", 0.4994, 0.8337, 0.5507], ["Ga", 0.4995, 0.3335, 0.5503], ["Ga", 0.667, 0.6662, 0.5493], ["Ga", 0.8328, 0.9997, 0.5484], ["Ga", 0.6672, 0.1662, 0.551], ["Ga", 0.8338, 0.5001, 0.5498], ["Ga", 0.0003, 0.8346, 0.5504], ["Ga", 0.0015, 0.3346, 0.5503], ["N", 0.0, 0.5, 0.5362], ["N", 0.1667, 0.8333, 0.5362], ["N", 0.0, 0.0, 0.5362], ["N", 0.1667, 0.3333, 0.5362], ["N", 0.3333, 0.6667, 0.5362], ["N", 0.3333, 0.1667, 0.5362], ["N", 0.5, 0.5, 0.5362], ["N", 0.6667, 0.8333, 0.5362], ["N", 0.5, 0.0, 0.5362], ["N", 0.6667, 0.3333, 0.5362], ["N", 0.8333, 0.6667, 0.5362], ["N", 0.8333, 0.1667, 0.5362], ["Ga", 0.0, 0.5, 0.4939], ["Ga", 0.1667, 0.8333, 0.4939], ["Ga", 0.0, 0.0, 0.4939], ["Ga", 0.1667, 0.3333, 0.4939], ["Ga", 0.3333, 0.6667, 0.4939], ["Ga", 0.3333, 0.1667, 0.4939], ["Ga", 0.5, 0.5, 0.4939], ["Ga", 0.6667, 0.8333, 0.4939], ["Ga", 0.5, 0.0, 0.4939], ["Ga", 0.6667, 0.3333, 0.4939], ["Ga", 0.8333, 0.6667, 0.4939], ["Ga", 0.8333, 0.1667, 0.4939], ["N", 0.1667, 0.6667, 0.4801], ["N", 0.3333, 1.0, 0.4801], ["N", 0.1667, 0.1667, 0.4801], ["N", 0.3333, 0.5, 0.4801], ["N", 0.5, 0.8333, 0.4801], ["N", 0.5, 0.3333, 0.4801], ["N", 0.6667, 0.6667, 0.4801], ["N", 0.8333, 1.0, 0.4801], ["N", 0.6667, 0.1667, 0.4801], ["N", 0.8333, 0.5, 0.4801], ["N", 0.0, 0.8333, 0.4801], ["N", 1.0, 0.3333, 0.4801], ["Ga", 0.1667, 0.6667, 0.4378], ["Ga", 0.3333, 1.0, 0.4378], ["Ga", 0.1667, 0.1667, 0.4378], ["Ga", 0.3333, 0.5, 0.4378], ["Ga", 0.5, 0.8333, 0.4378], ["Ga", 0.5, 0.3333, 0.4378], ["Ga", 0.6667, 0.6667, 0.4378], ["Ga", 0.8333, 1.0, 0.4378], ["Ga", 0.6667, 0.1667, 0.4378], ["Ga", 0.8333, 0.5, 0.4378], ["Ga", 0.0, 0.8333, 0.4378], ["Ga", 1.0, 0.3333, 0.4378], ["N", 0.0, 0.5, 0.424], ["N", 0.1667, 0.8333, 0.424], ["N", 0.0, 0.0, 0.424], ["N", 0.1667, 0.3333, 0.424], ["N", 0.3333, 0.6667, 0.424], ["N", 0.3333, 0.1667, 0.424], ["N", 0.5, 0.5, 0.424], ["N", 0.6667, 0.8333, 0.424], ["N", 0.5, 0.0, 0.424], ["N", 0.6667, 0.3333, 0.424], ["N", 0.8333, 0.6667, 0.424], ["N", 0.8333, 0.1667, 0.424], ["Ga", 0.0, 0.5, 0.3817], ["Ga", 0.1667, 0.8333, 0.3817], ["Ga", 0.0, 0.0, 0.3817], ["Ga", 0.1667, 0.3333, 0.3817], ["Ga", 0.3333, 0.6667, 0.3817], ["Ga", 0.3333, 0.1667, 0.3817], ["Ga", 0.5, 0.5, 0.3817], ["Ga", 0.6667, 0.8333, 0.3817], ["Ga", 0.5, 0.0, 0.3817], ["Ga", 0.6667, 0.3333, 0.3817], ["Ga", 0.8333, 0.6667, 0.3817], ["Ga", 0.8333, 0.1667, 0.3817], ["N", 0.1667, 0.6667, 0.3679], ["N", 0.3333, 1.0, 0.3679], ["N", 0.1667, 0.1667, 0.3679], ["N", 0.3333, 0.5, 0.3679], ["N", 0.5, 0.8333, 0.3679], ["N", 0.5, 0.3333, 0.3679], ["N", 0.6667, 0.6667, 0.3679], ["N", 0.8333, 1.0, 0.3679], ["N", 0.6667, 0.1667, 0.3679], ["N", 0.8333, 0.5, 0.3679], ["N", 0.0, 0.8333, 0.3679], ["N", 1.0, 0.3333, 0.3679], ["H", 0.3333, 1.0, 0.3458], ["H", 0.1667, 0.1667, 0.3458], ["H", 0.3333, 0.5, 0.3458], ["H", 0.5, 0.8333, 0.3458], ["H", 0.6667, 0.6667, 0.3458], ["H", 0.6667, 0.1667, 0.3458], ["H", 0.8333, 0.5, 0.3458], ["H", 0.0, 0.8333, 0.3458], ["H", 1.0, 0.3333, 0.3458], ["Ga", 0.0015, 0.498, 0.0022], ["Ga", 0.1644, 0.8284, 0.0004], ["Ga", 0.998, 0.9921, 0.9989], ["Ga", 0.1661, 0.3343, 0.9995], ["Ga", 0.3314, 0.6648, 0.002], ["Ga", 0.325, 0.1585, 0.9985], ["Ga", 0.4935, 0.4929, 0.9991], ["Ga", 0.6643, 0.8306, 0.0006], ["Ga", 0.4968, 0.9971, 0.9992], ["Ga", 0.6581, 0.3266, 0.9996], ["Ga", 0.829, 0.6589, 0.998], ["Ga", 0.8363, 0.1671, 0.0003], ["N", 0.166, 0.6662, 0.0154], ["N", 0.331, 0.997, 0.0139], ["N", 0.1618, 0.1634, 0.0127], ["N", 0.3312, 0.4984, 0.0142], ["N", 0.5003, 0.8341, 0.0143], ["N", 0.492, 0.3269, 0.0139], ["N", 0.6618, 0.6612, 0.0127], ["N", 0.834, 0.9978, 0.0129], ["N", 0.6659, 0.1623, 0.0128], ["N", 0.8284, 0.4915, 0.0131], ["N", 0.9955, 0.8254, 0.0136], ["N", 0.0001, 0.3298, 0.0153], ["Ga", 0.1668, 0.6672, 0.0568], ["Ga", 0.3333, 0.0, 0.0558], ["Ga", 0.1663, 0.1663, 0.0553], ["Ga", 0.3331, 0.4995, 0.0561], ["Ga", 0.5004, 0.8342, 0.0562], ["Ga", 0.4986, 0.3323, 0.0557], ["Ga", 0.666, 0.6654, 0.0553], ["Ga", 0.8342, 0.0001, 0.0556], ["Ga", 0.6666, 0.1661, 0.0555], ["Ga", 0.8324, 0.4989, 0.0556], ["Ga", 0.9993, 0.832, 0.0556], ["Ga", 0.0005, 0.3328, 0.0566], ["N", 0.0, 0.5, 0.0699], ["N", 0.1667, 0.8333, 0.0699], ["N", 0.0, 0.0, 0.0699], ["N", 0.1667, 0.3333, 0.0699], ["N", 0.3333, 0.6667, 0.0699], ["N", 0.3333, 0.1667, 0.0699], ["N", 0.5, 0.5, 0.0699], ["N", 0.6667, 0.8333, 0.0699], ["N", 0.5, 0.0, 0.0699], ["N", 0.6667, 0.3333, 0.0699], ["N", 0.8333, 0.6667, 0.0699], ["N", 0.8333, 0.1667, 0.0699], ["Ga", 0.0, 0.5, 0.1122], ["Ga", 0.1667, 0.8333, 0.1122], ["Ga", 0.0, 0.0, 0.1122], ["Ga", 0.1667, 0.3333, 0.1122], ["Ga", 0.3333, 0.6667, 0.1122], ["Ga", 0.3333, 0.1667, 0.1122], ["Ga", 0.5, 0.5, 0.1122], ["Ga", 0.6667, 0.8333, 0.1122], ["Ga", 0.5, 0.0, 0.1122], ["Ga", 0.6667, 0.3333, 0.1122], ["Ga", 0.8333, 0.6667, 0.1122], ["Ga", 0.8333, 0.1667, 0.1122], ["N", 0.1667, 0.6667, 0.126], ["N", 0.3333, 1.0, 0.126], ["N", 0.1667, 0.1667, 0.126], ["N", 0.3333, 0.5, 0.126], ["N", 0.5, 0.8333, 0.126], ["N", 0.5, 0.3333, 0.126], ["N", 0.6667, 0.6667, 0.126], ["N", 0.8333, 1.0, 0.126], ["N", 0.6667, 0.1667, 0.126], ["N", 0.8333, 0.5, 0.126], ["N", 0.0, 0.8333, 0.126], ["N", 1.0, 0.3333, 0.126], ["Ga", 0.1667, 0.6667, 0.1683], ["Ga", 0.3333, 1.0, 0.1683], ["Ga", 0.1667, 0.1667, 0.1683], ["Ga", 0.3333, 0.5, 0.1683], ["Ga", 0.5, 0.8333, 0.1683], ["Ga", 0.5, 0.3333, 0.1683], ["Ga", 0.6667, 0.6667, 0.1683], ["Ga", 0.8333, 1.0, 0.1683], ["Ga", 0.6667, 0.1667, 0.1683], ["Ga", 0.8333, 0.5, 0.1683], ["Ga", 0.0, 0.8333, 0.1683], ["Ga", 1.0, 0.3333, 0.1683], ["N", 0.0, 0.5, 0.1822], ["N", 0.1667, 0.8333, 0.1822], ["N", 0.0, 0.0, 0.1822], ["N", 0.1667, 0.3333, 0.1822], ["N", 0.3333, 0.6667, 0.1822], ["N", 0.3333, 0.1667, 0.1822], ["N", 0.5, 0.5, 0.1822], ["N", 0.6667, 0.8333, 0.1822], ["N", 0.5, 0.0, 0.1822], ["N", 0.6667, 0.3333, 0.1822], ["N", 0.8333, 0.6667, 0.1822], ["N", 0.8333, 0.1667, 0.1822], ["Ga", 0.0, 0.5, 0.2244], ["Ga", 0.1667, 0.8333, 0.2244], ["Ga", 0.0, 0.0, 0.2244], ["Ga", 0.1667, 0.3333, 0.2244], ["Ga", 0.3333, 0.6667, 0.2244], ["Ga", 0.3333, 0.1667, 0.2244], ["Ga", 0.5, 0.5, 0.2244], ["Ga", 0.6667, 0.8333, 0.2244], ["Ga", 0.5, 0.0, 0.2244], ["Ga", 0.6667, 0.3333, 0.2244], ["Ga", 0.8333, 0.6667, 0.2244], ["Ga", 0.8333, 0.1667, 0.2244], ["N", 0.1667, 0.6667, 0.2383], ["N", 0.3333, 1.0, 0.2383], ["N", 0.1667, 0.1667, 0.2383], ["N", 0.3333, 0.5, 0.2383], ["N", 0.5, 0.8333, 0.2383], ["N", 0.5, 0.3333, 0.2383], ["N", 0.6667, 0.6667, 0.2383], ["N", 0.8333, 1.0, 0.2383], ["N", 0.6667, 0.1667, 0.2383], ["N", 0.8333, 0.5, 0.2383], ["N", 0.0, 0.8333, 0.2383], ["N", 1.0, 0.3333, 0.2383], ["H", 0.3333, 1.0, 0.2603], ["H", 0.1667, 0.1667, 0.2603], ["H", 0.3333, 0.5, 0.2603], ["H", 0.5, 0.8333, 0.2603], ["H", 0.6667, 0.6667, 0.2603], ["H", 0.6667, 0.1667, 0.2603], ["H", 0.8333, 0.5, 0.2603], ["H", 0.0, 0.8333, 0.2603], ["H", 1.0, 0.3333, 0.2603], ["O", 0.8867, 0.4501, 0.9267], ["O", 0.191, 0.6689, 0.913], ["O", 0.9548, 0.188, 0.8512], ["Al", 0.8699, 0.8149, 0.7693], ["Ta", 0.3044, 0.0048, 0.6663], ["Ta", 0.8136, 0.4702, 0.6697], ["O", 0.1666, 0.9206, 0.6984], ["O", 0.6769, 0.5303, 0.6886], ["Ta", 0.6564, 0.8466, 0.9219], ["Ta", 0.8203, 0.0185, 0.8243], ["Ta", 0.5379, 0.337, 0.7035], ["O", 0.983, 0.7884, 0.7436], ["O", 0.0572, 0.8014, 0.8554], ["O", 0.0567, 0.4976, 0.9651], ["O", 0.5311, 0.5571, 0.6448], ["O", 0.7445, 0.132, 0.8035], ["O", 0.0039, 0.7515, 0.9129], ["O", 0.4219, 0.146, 0.6951], ["O", 0.4887, 0.8432, 0.9112], ["Ta", 0.1482, 0.1929, 0.7773], ["Ta", 0.5981, 0.5713, 0.8753], ["O", 0.5621, 0.6989, 0.6926], ["O", 0.7111, 0.0079, 0.7028], ["Al", 0.6552, 0.506, 0.7648], ["Al", 0.4689, 0.3631, 0.8156], ["Ta", 0.7131, 0.7026, 0.667], ["O", 0.4572, 0.0139, 0.6466], ["O", 0.4694, 0.994, 0.9586], ["O", 0.1457, 0.3372, 0.7585], ["O", 0.8739, 0.2057, 0.9604], ["O", 0.5876, 0.2758, 0.9623], ["O", 0.9472, 0.603, 0.6992], ["Ta", 0.7798, 0.3493, 0.8913], ["Ta", 0.9768, 0.6041, 0.7385], ["Ta", 0.6116, 0.1527, 0.8239], ["O", 0.9487, 0.4601, 0.6462], ["O", 0.5536, 0.5184, 0.794], ["O", 0.574, 0.8317, 0.7517], ["Ta", 0.6999, 0.8657, 0.7202], ["Al", 0.8484, 0.5939, 0.9274], ["O", 0.6126, 0.1981, 0.9073], ["O", 0.4436, 0.4488, 0.9609], ["O", 0.2866, 0.1137, 0.9586], ["O", 0.0818, 0.1136, 0.693], ["O", 0.1726, 0.6749, 0.7508], ["O", 0.3681, 0.5805, 0.7636], ["O", 0.9321, 0.8029, 0.802], ["O", 0.1666, 0.3403, 0.9589], ["O", 0.2736, 0.7322, 0.8594], ["Ta", 0.4674, 0.1515, 0.9351], ["O", 0.3511, 0.6963, 0.9629], ["O", 0.9845, 0.1003, 0.7975], ["O", 0.4029, 0.3872, 0.6901], ["O", 0.5512, 0.265, 0.8064], ["O", 0.8185, 0.5186, 0.7621], ["O", 0.528, 0.6969, 0.8634], ["Ta", 0.5424, 0.6974, 0.7806], ["O", 0.3412, 0.6448, 0.6464], ["O", 0.9912, 0.1209, 0.6351], ["O", 0.8067, 0.6277, 0.9602], ["O", 0.6835, 0.7042, 0.9106], ["O", 0.7221, 0.8562, 0.8006], ["O", 0.0051, 0.9557, 0.9597], ["O", 0.1766, 0.8237, 0.9602], ["Ta", 0.1182, 0.9424, 0.9319], ["O", 0.2245, 0.3646, 0.6481], ["O", 0.2598, 0.1301, 0.6453], ["O", 0.8323, 0.6486, 0.6453], ["Ta", 0.325, 0.8063, 0.9369], ["O", 0.2959, 0.2647, 0.8027], ["O", 0.4173, 0.5057, 0.9036], ["O", 0.8449, 0.8333, 0.695], ["O", 0.9576, 0.5148, 0.8712], ["O", 0.2643, 0.5377, 0.7038], ["Ta", 0.0405, 0.9607, 0.7169], ["O", 0.6963, 0.6824, 0.7564], ["O", 0.1225, 0.2959, 0.909], ["O", 0.449, 0.7394, 0.8111], ["O", 0.7215, 0.8354, 0.6412], ["O", 0.4932, 0.4158, 0.8517], ["O", 0.7182, 0.4919, 0.8988], ["O", 1.0, 0.4389, 0.7345], ["Ta", 0.4641, 0.8131, 0.8475], ["O", 0.6691, 0.8544, 0.961], ["O", 0.1569, 0.0775, 0.7487], ["O", 0.8914, 0.2602, 0.901], ["Al", 0.9139, 0.7999, 0.8387], ["O", 0.7133, 0.3317, 0.6978], ["O", 0.4526, 0.9843, 0.8336], ["Ta", 0.3767, 0.534, 0.6719], ["Ta", 0.9777, 0.1331, 0.8872], ["O", 0.8127, 0.0029, 0.907], ["O", 0.5386, 0.37, 0.7425], ["Ta", 0.3263, 0.3675, 0.9295], ["O", 0.3039, 0.9673, 0.916], ["O", 0.8759, 0.9468, 0.744], ["O", 0.7533, 0.6603, 0.8522], ["O", 0.6595, 0.3591, 0.6444], ["O", 0.0849, 0.0421, 0.9023], ["O", 0.903, 0.9474, 0.8521], ["O", 0.6608, 0.9718, 0.8495], ["Al", 0.1343, 0.1859, 0.659], ["Ta", 0.0998, 0.6912, 0.8781], ["O", 0.1747, 0.8446, 0.6453], ["Ta", 0.1939, 0.5182, 0.741], ["Ta", 0.0031, 0.352, 0.9389], ["O", 0.7148, 0.2749, 0.8536], ["O", 0.3974, 0.2576, 0.9144]]}, "structure_after_r2scan": {"lattice_angstrom": [[9.567, 5.524, 0.0], [-9.567, 5.524, 0.0], [0.0, 0.0, 46.289]], "sites_fractional": [["Ga", 0.9973, 0.4997, 0.6077], ["Ga", 0.1655, 0.8359, 0.6063], ["Ga", 0.0004, 0.0124, 0.6059], ["Ga", 0.1709, 0.3343, 0.6084], ["Ga", 0.3337, 0.6662, 0.6084], ["Ga", 0.3305, 0.1664, 0.605], ["Ga", 0.5048, 0.5071, 0.6065], ["Ga", 0.6706, 0.8336, 0.6048], ["Ga", 0.4965, 0.9998, 0.6085], ["Ga", 0.6674, 0.3373, 0.6062], ["Ga", 0.8365, 0.6678, 0.6052], ["Ga", 0.84, 0.1673, 0.6023], ["N", 0.1662, 0.6668, 0.594], ["N", 0.3348, 0.0022, 0.5919], ["N", 0.1721, 0.1733, 0.5907], ["N", 0.3351, 0.502, 0.5929], ["N", 0.5009, 0.835, 0.5943], ["N", 0.4986, 0.3353, 0.5932], ["N", 0.6702, 0.6672, 0.591], ["N", 0.8313, 0.0007, 0.5902], ["N", 0.6683, 0.1666, 0.5944], ["N", 0.8351, 0.5014, 0.5914], ["N", 0.9998, 0.8409, 0.5932], ["N", 0.0056, 0.3368, 0.5935], ["Ga", 0.1668, 0.6665, 0.5511], ["Ga", 0.3335, 0.0004, 0.5501], ["Ga", 0.1677, 0.1682, 0.5496], ["Ga", 0.3335, 0.5001, 0.5508], ["Ga", 0.4996, 0.8334, 0.551], ["Ga", 0.4993, 0.3339, 0.5505], ["Ga", 0.6671, 0.6661, 0.5496], ["Ga", 0.8332, 0.9994, 0.5488], ["Ga", 0.6657, 0.1661, 0.5506], ["Ga", 0.8339, 0.5004, 0.5499], ["Ga", 0.9999, 0.8347, 0.5505], ["Ga", 0.0025, 0.3352, 0.5503], ["N", 0.0, 0.5, 0.5362], ["N", 0.1667, 0.8333, 0.5362], ["N", 0.0, 0.0, 0.5362], ["N", 0.1667, 0.3333, 0.5362], ["N", 0.3333, 0.6667, 0.5362], ["N", 0.3333, 0.1667, 0.5362], ["N", 0.5, 0.5, 0.5362], ["N", 0.6667, 0.8333, 0.5362], ["N", 0.5, 0.0, 0.5362], ["N", 0.6667, 0.3333, 0.5362], ["N", 0.8333, 0.6667, 0.5362], ["N", 0.8333, 0.1667, 0.5362], ["Ga", 0.0, 0.5, 0.4939], ["Ga", 0.1667, 0.8333, 0.4939], ["Ga", 0.0, 0.0, 0.4939], ["Ga", 0.1667, 0.3333, 0.4939], ["Ga", 0.3333, 0.6667, 0.4939], ["Ga", 0.3333, 0.1667, 0.4939], ["Ga", 0.5, 0.5, 0.4939], ["Ga", 0.6667, 0.8333, 0.4939], ["Ga", 0.5, 0.0, 0.4939], ["Ga", 0.6667, 0.3333, 0.4939], ["Ga", 0.8333, 0.6667, 0.4939], ["Ga", 0.8333, 0.1667, 0.4939], ["N", 0.1667, 0.6667, 0.4801], ["N", 0.3333, 1.0, 0.4801], ["N", 0.1667, 0.1667, 0.4801], ["N", 0.3333, 0.5, 0.4801], ["N", 0.5, 0.8333, 0.4801], ["N", 0.5, 0.3333, 0.4801], ["N", 0.6667, 0.6667, 0.4801], ["N", 0.8333, 1.0, 0.4801], ["N", 0.6667, 0.1667, 0.4801], ["N", 0.8333, 0.5, 0.4801], ["N", 0.0, 0.8333, 0.4801], ["N", 1.0, 0.3333, 0.4801], ["Ga", 0.1667, 0.6667, 0.4378], ["Ga", 0.3333, 1.0, 0.4378], ["Ga", 0.1667, 0.1667, 0.4378], ["Ga", 0.3333, 0.5, 0.4378], ["Ga", 0.5, 0.8333, 0.4378], ["Ga", 0.5, 0.3333, 0.4378], ["Ga", 0.6667, 0.6667, 0.4378], ["Ga", 0.8333, 1.0, 0.4378], ["Ga", 0.6667, 0.1667, 0.4378], ["Ga", 0.8333, 0.5, 0.4378], ["Ga", 0.0, 0.8333, 0.4378], ["Ga", 1.0, 0.3333, 0.4378], ["N", 0.0, 0.5, 0.424], ["N", 0.1667, 0.8333, 0.424], ["N", 0.0, 0.0, 0.424], ["N", 0.1667, 0.3333, 0.424], ["N", 0.3333, 0.6667, 0.424], ["N", 0.3333, 0.1667, 0.424], ["N", 0.5, 0.5, 0.424], ["N", 0.6667, 0.8333, 0.424], ["N", 0.5, 0.0, 0.424], ["N", 0.6667, 0.3333, 0.424], ["N", 0.8333, 0.6667, 0.424], ["N", 0.8333, 0.1667, 0.424], ["Ga", 0.0, 0.5, 0.3817], ["Ga", 0.1667, 0.8333, 0.3817], ["Ga", 0.0, 0.0, 0.3817], ["Ga", 0.1667, 0.3333, 0.3817], ["Ga", 0.3333, 0.6667, 0.3817], ["Ga", 0.3333, 0.1667, 0.3817], ["Ga", 0.5, 0.5, 0.3817], ["Ga", 0.6667, 0.8333, 0.3817], ["Ga", 0.5, 0.0, 0.3817], ["Ga", 0.6667, 0.3333, 0.3817], ["Ga", 0.8333, 0.6667, 0.3817], ["Ga", 0.8333, 0.1667, 0.3817], ["N", 0.1667, 0.6667, 0.3679], ["N", 0.3333, 1.0, 0.3679], ["N", 0.1667, 0.1667, 0.3679], ["N", 0.3333, 0.5, 0.3679], ["N", 0.5, 0.8333, 0.3679], ["N", 0.5, 0.3333, 0.3679], ["N", 0.6667, 0.6667, 0.3679], ["N", 0.8333, 1.0, 0.3679], ["N", 0.6667, 0.1667, 0.3679], ["N", 0.8333, 0.5, 0.3679], ["N", 0.0, 0.8333, 0.3679], ["N", 1.0, 0.3333, 0.3679], ["H", 0.3333, 1.0, 0.3458], ["H", 0.1667, 0.1667, 0.3458], ["H", 0.3333, 0.5, 0.3458], ["H", 0.5, 0.8333, 0.3458], ["H", 0.6667, 0.6667, 0.3458], ["H", 0.6667, 0.1667, 0.3458], ["H", 0.8333, 0.5, 0.3458], ["H", 0.0, 0.8333, 0.3458], ["H", 1.0, 0.3333, 0.3458], ["Ga", 0.0023, 0.5, 0.0025], ["Ga", 0.1661, 0.8302, 0.0003], ["Ga", 0.9992, 0.9935, 0.999], ["Ga", 0.1676, 0.3362, 0.9997], ["Ga", 0.3325, 0.6667, 0.0017], ["Ga", 0.3266, 0.1604, 0.9988], ["Ga", 0.4953, 0.4946, 0.9997], ["Ga", 0.6634, 0.8305, 0.9978], ["Ga", 0.4985, 0.9995, 0.9993], ["Ga", 0.6602, 0.3296, 0.9998], ["Ga", 0.8308, 0.6604, 0.9989], ["Ga", 0.8378, 0.1695, 0.0004], ["N", 0.1678, 0.6682, 0.0153], ["N", 0.3326, 0.9987, 0.0139], ["N", 0.1629, 0.1649, 0.0127], ["N", 0.3325, 0.5006, 0.0142], ["N", 0.5025, 0.8359, 0.0136], ["N", 0.4934, 0.328, 0.014], ["N", 0.6632, 0.6643, 0.0124], ["N", 0.8327, 0.9972, 0.0117], ["N", 0.6673, 0.1645, 0.0128], ["N", 0.8298, 0.4927, 0.0138], ["N", 0.9979, 0.8277, 0.0137], ["N", 0.0017, 0.3315, 0.0153], ["Ga", 0.1672, 0.6676, 0.0568], ["Ga", 0.3334, 0.0001, 0.0558], ["Ga", 0.1664, 0.1666, 0.0554], ["Ga", 0.3331, 0.4999, 0.0561], ["Ga", 0.5011, 0.8345, 0.0558], ["Ga", 0.4987, 0.3324, 0.0559], ["Ga", 0.6661, 0.6665, 0.0551], ["Ga", 0.8332, 0.9993, 0.0551], ["Ga", 0.6667, 0.1664, 0.0555], ["Ga", 0.8325, 0.4989, 0.0559], ["Ga", 0.9997, 0.8322, 0.0557], ["Ga", 0.0006, 0.333, 0.0566], ["N", 0.0, 0.5, 0.0699], ["N", 0.1667, 0.8333, 0.0699], ["N", 0.0, 0.0, 0.0699], ["N", 0.1667, 0.3333, 0.0699], ["N", 0.3333, 0.6667, 0.0699], ["N", 0.3333, 0.1667, 0.0699], ["N", 0.5, 0.5, 0.0699], ["N", 0.6667, 0.8333, 0.0699], ["N", 0.5, 0.0, 0.0699], ["N", 0.6667, 0.3333, 0.0699], ["N", 0.8333, 0.6667, 0.0699], ["N", 0.8333, 0.1667, 0.0699], ["Ga", 0.0, 0.5, 0.1122], ["Ga", 0.1667, 0.8333, 0.1122], ["Ga", 0.0, 0.0, 0.1122], ["Ga", 0.1667, 0.3333, 0.1122], ["Ga", 0.3333, 0.6667, 0.1122], ["Ga", 0.3333, 0.1667, 0.1122], ["Ga", 0.5, 0.5, 0.1122], ["Ga", 0.6667, 0.8333, 0.1122], ["Ga", 0.5, 0.0, 0.1122], ["Ga", 0.6667, 0.3333, 0.1122], ["Ga", 0.8333, 0.6667, 0.1122], ["Ga", 0.8333, 0.1667, 0.1122], ["N", 0.1667, 0.6667, 0.126], ["N", 0.3333, 1.0, 0.126], ["N", 0.1667, 0.1667, 0.126], ["N", 0.3333, 0.5, 0.126], ["N", 0.5, 0.8333, 0.126], ["N", 0.5, 0.3333, 0.126], ["N", 0.6667, 0.6667, 0.126], ["N", 0.8333, 1.0, 0.126], ["N", 0.6667, 0.1667, 0.126], ["N", 0.8333, 0.5, 0.126], ["N", 0.0, 0.8333, 0.126], ["N", 1.0, 0.3333, 0.126], ["Ga", 0.1667, 0.6667, 0.1683], ["Ga", 0.3333, 1.0, 0.1683], ["Ga", 0.1667, 0.1667, 0.1683], ["Ga", 0.3333, 0.5, 0.1683], ["Ga", 0.5, 0.8333, 0.1683], ["Ga", 0.5, 0.3333, 0.1683], ["Ga", 0.6667, 0.6667, 0.1683], ["Ga", 0.8333, 1.0, 0.1683], ["Ga", 0.6667, 0.1667, 0.1683], ["Ga", 0.8333, 0.5, 0.1683], ["Ga", 0.0, 0.8333, 0.1683], ["Ga", 1.0, 0.3333, 0.1683], ["N", 0.0, 0.5, 0.1822], ["N", 0.1667, 0.8333, 0.1822], ["N", 0.0, 0.0, 0.1822], ["N", 0.1667, 0.3333, 0.1822], ["N", 0.3333, 0.6667, 0.1822], ["N", 0.3333, 0.1667, 0.1822], ["N", 0.5, 0.5, 0.1822], ["N", 0.6667, 0.8333, 0.1822], ["N", 0.5, 0.0, 0.1822], ["N", 0.6667, 0.3333, 0.1822], ["N", 0.8333, 0.6667, 0.1822], ["N", 0.8333, 0.1667, 0.1822], ["Ga", 0.0, 0.5, 0.2244], ["Ga", 0.1667, 0.8333, 0.2244], ["Ga", 0.0, 0.0, 0.2244], ["Ga", 0.1667, 0.3333, 0.2244], ["Ga", 0.3333, 0.6667, 0.2244], ["Ga", 0.3333, 0.1667, 0.2244], ["Ga", 0.5, 0.5, 0.2244], ["Ga", 0.6667, 0.8333, 0.2244], ["Ga", 0.5, 0.0, 0.2244], ["Ga", 0.6667, 0.3333, 0.2244], ["Ga", 0.8333, 0.6667, 0.2244], ["Ga", 0.8333, 0.1667, 0.2244], ["N", 0.1667, 0.6667, 0.2383], ["N", 0.3333, 1.0, 0.2383], ["N", 0.1667, 0.1667, 0.2383], ["N", 0.3333, 0.5, 0.2383], ["N", 0.5, 0.8333, 0.2383], ["N", 0.5, 0.3333, 0.2383], ["N", 0.6667, 0.6667, 0.2383], ["N", 0.8333, 1.0, 0.2383], ["N", 0.6667, 0.1667, 0.2383], ["N", 0.8333, 0.5, 0.2383], ["N", 0.0, 0.8333, 0.2383], ["N", 1.0, 0.3333, 0.2383], ["H", 0.3333, 1.0, 0.2603], ["H", 0.1667, 0.1667, 0.2603], ["H", 0.3333, 0.5, 0.2603], ["H", 0.5, 0.8333, 0.2603], ["H", 0.6667, 0.6667, 0.2603], ["H", 0.6667, 0.1667, 0.2603], ["H", 0.8333, 0.5, 0.2603], ["H", 0.0, 0.8333, 0.2603], ["H", 1.0, 0.3333, 0.2603], ["O", 0.8903, 0.4573, 0.9263], ["O", 0.194, 0.6735, 0.9143], ["O", 0.968, 0.1971, 0.852], ["Al", 0.8855, 0.8113, 0.77], ["Ta", 0.3091, 0.0023, 0.6675], ["Ta", 0.8162, 0.4686, 0.67], ["O", 0.1789, 0.9105, 0.7004], ["O", 0.6834, 0.5307, 0.689], ["Ta", 0.6579, 0.8293, 0.9174], ["Ta", 0.8356, 0.0343, 0.8253], ["Ta", 0.5429, 0.3387, 0.7045], ["O", 0.9917, 0.7807, 0.7441], ["O", 0.0705, 0.8091, 0.8562], ["O", 0.0578, 0.5017, 0.9655], ["O", 0.5355, 0.5617, 0.6457], ["O", 0.7458, 0.1318, 0.8039], ["O", 0.0082, 0.7574, 0.9129], ["O", 0.4247, 0.1484, 0.6957], ["O", 0.4892, 0.8508, 0.9072], ["Ta", 0.1609, 0.193, 0.778], ["Ta", 0.6202, 0.578, 0.8768], ["O", 0.5728, 0.6996, 0.6944], ["O", 0.7137, 0.0025, 0.7077], ["Al", 0.6627, 0.5073, 0.7665], ["Al", 0.4735, 0.3605, 0.8182], ["Ta", 0.7217, 0.708, 0.6684], ["O", 0.4559, 0.0015, 0.6475], ["O", 0.4751, 0.0, 0.9585], ["O", 0.1816, 0.3413, 0.7567], ["O", 0.8789, 0.2113, 0.9607], ["O", 0.5936, 0.2822, 0.9622], ["O", 0.9528, 0.5852, 0.7011], ["Ta", 0.7873, 0.3495, 0.8929], ["Ta", 0.985, 0.5946, 0.7403], ["Ta", 0.6195, 0.1467, 0.828], ["O", 0.9526, 0.4636, 0.6461], ["O", 0.5607, 0.516, 0.7962], ["O", 0.5838, 0.8267, 0.7564], ["Ta", 0.7049, 0.8595, 0.724], ["Al", 0.8382, 0.6122, 0.9261], ["O", 0.6143, 0.2009, 0.907], ["O", 0.4476, 0.4504, 0.9616], ["O", 0.2917, 0.1184, 0.9587], ["O", 0.102, 0.1089, 0.6941], ["O", 0.1863, 0.6846, 0.7497], ["O", 0.3708, 0.5949, 0.7724], ["O", 0.9515, 0.8197, 0.8031], ["O", 0.1717, 0.3472, 0.959], ["O", 0.2803, 0.7256, 0.8619], ["Ta", 0.4714, 0.1585, 0.9354], ["O", 0.354, 0.7016, 0.9626], ["O", 0.9932, 0.1172, 0.7972], ["O", 0.4082, 0.3884, 0.6903], ["O", 0.5503, 0.2556, 0.8118], ["O", 0.8252, 0.5182, 0.7641], ["O", 0.586, 0.7417, 0.875], ["Ta", 0.5571, 0.7021, 0.7877], ["O", 0.3425, 0.6455, 0.6476], ["O", 0.0102, 0.1181, 0.6374], ["O", 0.8142, 0.6247, 0.9615], ["O", 0.7269, 0.7036, 0.9135], ["O", 0.7322, 0.861, 0.8043], ["O", 0.0095, 0.9578, 0.9599], ["O", 0.1837, 0.8306, 0.9601], ["Ta", 0.1238, 0.9454, 0.9324], ["O", 0.231, 0.3672, 0.6496], ["O", 0.2804, 0.1395, 0.646], ["O", 0.8343, 0.6467, 0.6458], ["Ta", 0.3345, 0.8149, 0.9366], ["O", 0.3023, 0.2612, 0.8048], ["O", 0.4375, 0.5261, 0.9058], ["O", 0.8553, 0.8327, 0.6963], ["O", 0.9631, 0.5184, 0.8716], ["O", 0.2852, 0.5472, 0.7072], ["Ta", 0.0533, 0.9551, 0.7182], ["O", 0.7066, 0.6845, 0.7598], ["O", 0.1297, 0.3034, 0.9089], ["O", 0.4783, 0.7372, 0.8224], ["O", 0.7302, 0.838, 0.6418], ["O", 0.4983, 0.4303, 0.853], ["O", 0.7172, 0.4889, 0.8978], ["O", 0.0182, 0.4374, 0.7425], ["Ta", 0.4772, 0.8279, 0.8568], ["O", 0.6548, 0.8371, 0.9571], ["O", 0.1643, 0.0682, 0.7505], ["O", 0.8935, 0.2569, 0.9021], ["Al", 0.9286, 0.8113, 0.8399], ["O", 0.7141, 0.3289, 0.6982], ["O", 0.456, 0.9825, 0.8418], ["Ta", 0.3813, 0.5357, 0.6729], ["Ta", 0.9828, 0.1347, 0.8883], ["O", 0.8141, 0.9965, 0.9073], ["O", 0.5457, 0.3751, 0.7434], ["Ta", 0.334, 0.3787, 0.9296], ["O", 0.3094, 0.9738, 0.9159], ["O", 0.8879, 0.9422, 0.7453], ["O", 0.7669, 0.6655, 0.8517], ["O", 0.6628, 0.354, 0.6448], ["O", 0.0917, 0.0493, 0.903], ["O", 0.9133, 0.9558, 0.8532], ["O", 0.6779, 0.9954, 0.8508], ["Al", 0.1533, 0.188, 0.6607], ["Ta", 0.1042, 0.693, 0.8792], ["O", 0.1685, 0.8561, 0.6451], ["Ta", 0.2185, 0.5307, 0.7449], ["Ta", 0.0081, 0.358, 0.9395], ["O", 0.7348, 0.2825, 0.854], ["O", 0.4035, 0.2678, 0.9146]]}, "definitions": "The barrier for holes is the channel's valence edge less the insulator's, and that for electrons is the insulator's conduction edge less the channel's. By our own rule, the glass's valence edge passes over one filled level for every 20 anions, which in oxides usually puts it 0.2 to 0.7 eV under the highest, and with nitrogen can put it further. Its conduction edge passes over up to as many empty levels that are spread over fewer than ten atoms.", "run_times": ["r²SCAN and HSE06 on the channel's crystal (4 atoms): 11 s on 16 vCPUs (Intel Xeon).", "melt, quench and vibrations of the glass with PET-MAD, 6 runs (99 atoms): 953 to 1,958 s each on 4 vCPUs (AMD EPYC, Intel Xeon).", "r²SCAN relaxation of the glass in the DFT code, 6 runs (99 atoms): 158 to 726 s each on 16 vCPUs (AMD EPYC, Intel Xeon).", "levels of the glass in the DFT code, once with HSE06 and twice with dielectric-dependent PBE0, 6 runs (99 atoms): 234 to 569 s each on 16 vCPUs (AMD EPYC, Intel Xeon).", "melt and quench of the insulator on the channel with PET-MAD, 10 runs (276 atoms): 786 to 1,483 s each on 16 vCPUs (AMD EPYC, Intel Xeon).", "r²SCAN relaxation of the stack in the DFT code, 10 runs (366 atoms): 371 to 963 s each on 16 vCPUs (AMD EPYC, Intel Xeon)."]}